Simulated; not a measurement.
{"formula": "YSi3N5", "space_group": "P2_12_12_1", "property": "point defect", "of": {"defect": "N on Si's site", "site": ["Si", "4a", 0.0318, 0.6626, 0.8354]}, "method": {"name": "r²SCAN supercell at one k-point, searched from several starting structures in PBEsol, corrected for its size, and set against HSE06's band edges", "program": "VASP 6.6.1, with our DFT code for the band edges and the permittivity, and pydefect 0.10.1 for the correction"}, "notes": ["N₂ is taken as no richer than at 1000 K and 1 bar, and all else is at 0 K.", "The remaining notes are on the crystal's structure and ground state.", "The gap in r²SCAN is typically 20 to 30% too narrow, by our tests."], "caution": "Some of these results are doubtful; see the notes after them.", "values": {"host_band_gap_eV": 5.14, "stable_charges": [1, 0, -1], "further_charges_may_be_stable": true, "transition_levels": [{"charges": "+1/0", "above_valence_band_eV": 2.26, "below_conduction_band_eV": 2.88}, {"charges": "0/-1", "above_valence_band_eV": 3.08, "below_conduction_band_eV": 2.06}], "formation_energy_with_fermi_level_at_valence_band_top_eV": {"+1": 4.85, "0": 7.11, "-1": 10.19}, "formation_energy_with_fermi_level_in_mid_gap_eV": 7.11, "growth_for_these_energies": {"favours_the_defect": "most", "chemical_potentials_from_elements_at_0_K_eV": {"N": -1.03, "Si": -1.62}, "in_equilibrium_with": ["the phases into which the crystal would decompose, in its place", "N₂ gas at 1000 K and 1 bar", "solid Si₃N₄ from the Materials Project"]}, "opposite_growth": {"chemical_potentials_from_elements_at_0_K_eV": {"N": -2.25, "Si": 0.0}, "in_equilibrium_with": ["the phases into which the crystal would decompose, in its place", "elemental Si", "solid Si₃N₄ from the Materials Project"], "adds_to_formation_energy_eV": 2.83}, "unpaired_electrons": {"+1": 0, "0": 1, "-1": 0}, "capture_of_a_carrier": {"charge_before": 1, "captures": "electron", "zero_phonon_line_eV": 2.88, "relaxation_energy_eV": 0.76, "mean_phonon_energy_meV": 98, "huang_rhys_factor": null, "classical_barrier_to_nonradiative_capture_eV": 1.48, "emission_peak_if_radiative_eV": 2.12, "emission_width_at_300_K_eV": 0.66}}, "structure": {"cell": {"a": 4.715, "b": 7.74, "c": 11.158}, "sites": [["Y", "4a", 0.0034, 0.0536, 0.3201], ["Si", "4a", 0.0039, 0.7914, 0.5824], ["Si", "4a", 0.0318, 0.6626, 0.8354], ["Si", "4a", 0.0412, 0.9634, 0.0399], ["N", "4a", 0.0782, 0.8431, 0.9163], ["N", "4a", 0.1812, 0.8819, 0.1693], ["N", "4a", 0.183, 0.7045, 0.6994], ["N", "4a", 0.2048, 0.4782, 0.9002], ["N", "4a", 0.2275, 0.1452, 0.9839]], "relaxed_in": "r²SCAN", "starting_structure": "a guess, made by putting other elements into another crystal's structure, and relaxing or resizing it with learned potentials"}, "ground_state": {"method": "r²SCAN", "program": "our DFT code", "energy_above_hull_meV_per_atom": 31, "magnetic_order": "none"}, "notes_on_the_results": {"notes": ["Charges from +1 to −1 were calculated, in a supercell of 72 atoms whose images lie 9.1 Å apart. There, at one mean-value k-point, away from Γ, VASP relaxed 14 defect structures with PBEsol, and then, with r²SCAN, the best at each charge that the defect held. A relaxation stops, often at its first step in the second functional, once it is predicted to gain under 4 meV more in the first or 8 meV in the second, and that gain is counted. One that runs out of steps may have up to 50 meV left. The size correction (after Kumagai and Oba) uses a static permittivity of 12.4 to 17.3 by axis. Of three sites it is on the one that is lowest at a charge of +1, by 0.67 and 1.59 eV in PBEsol. Its other charges were started only there, and on another site its levels may differ.", "Aligned by the mean electrostatic potential, HSE06's valence-band top lies 0.61 eV below r²SCAN's, and its conduction-band bottom 0.21 eV above r²SCAN's, whose gap is 4.33 eV with the supercell's settings. Unless it is said below, a deep level stays put while those edges move, so its depth changes by that edge's shift.", "At a charge of +1, it has 3 N at 1.31 to 1.35 Å, where Si had 4 N at 1.68 to 1.80 Å (of which 1 N is now 2.69 Å away), and lies 0.7 Å off the site. At a charge of 0, with one unpaired electron and 58% of the atoms' spin on one N, it has 3 N at 1.39 Å, where Si had 4 N at 1.68 to 1.80 Å (of which 1 N is now 2.61 Å away), and lies 0.6 Å off the site. At a charge of −1, it has 3 N at 1.46 Å, where Si had 4 N at 1.68 to 1.80 Å (of which 1 N is now 2.56 Å away), and lies 0.4 Å off the site.", "These energies put the crystal 31 meV per atom above its competing phases of other formulas, so it is taken as level with them, which narrows the chemical potentials' range or fixes them.", "At a charge of +1 the defect can capture an electron from the conduction-band bottom, which frees 2.88 eV. The atoms then move, by 2.6 amu^½ Å in mass-weighted distance, and give 0.76 eV to phonons, so the emission peaks at 2.12 eV. Of that relaxation, 0.29 eV is the correction for the cell's size, mostly for the ions' polarisation beyond it. The motion and its forces are only those within the cell. By the forces that set off that motion, the phonons' mean energy is 98 meV, and so the Huang–Rhys factor is 7.8. That makes the band 0.64 eV wide at half its height in the cold, and 0.66 eV at 300 K. The two states' parabolas cross 1.5 eV up, which is the classical barrier to capture without light. Any error in HSE06's gap passes into these energies. Stiff modes rule the phonons' mean energy, and far softer ones the atoms' motion, so that Huang–Rhys factor can't be trusted. The electron is taken from its band's edge, though by this method it first traps itself in this crystal, by 0.51 eV, which would lower the zero-phonon line by as much. In our tests in GaN, this method's emission peaks were 0.15 to 0.9 eV too low.", "A separate search, for the crystal's doping limits, found this defect lower, with a formation energy at the valence-band top of 3.64 eV at a charge of +3, 8.58 eV at −1, 11.72 eV at −2, 15.78 eV at −3, 20.46 eV at −4, 23.74 eV at −5 and 33.74 eV at −7, though perhaps on another site. So a stable charge or a level may be missing or wrong here.", "Only the nearest neighbours are listed, so longer bonds may be left out. HSE06 often makes so wide a gap too narrow, by a few tenths of an eV or, in the widest, by over 2 eV, so levels may lie further from one edge or both than is given, and one just inside the true gap may be missed. The edges' error also passes into the formation energies of charged states, and of those with a shallow or localised carrier."], "on_the_method": {"known_error": "This sort of defect wasn't checked systematically, but donors' levels deeper than 0.1 eV were 0.4 eV from measured ones on average, and anion vacancies' 0.6 eV; formation energies were 0.5 eV off for Schottky and Frenkel pairs, nearly all in halides, and a like calculation of neutral oxygen vacancies was 0.8 eV off."}}, "run_times": {"this_property": ["Our DFT code, r²SCAN single point (36 atoms, 30 k-points): 22 s on 4 vCPUs (AMD EPYC).", "Our DFT code, HSE06 single point with band energies (36 atoms, 18 k-points, bands at 6 k-points): 3.4 min on 16 vCPUs (AMD EPYC).", "Our DFT code, r²SCAN single point with band energies (36 atoms, 72 k-points, bands at 4 k-points): 16 s on 16 vCPUs (AMD EPYC).", "Our DFT code, r²SCAN DFPT Γ-point phonons, permittivity and Born charges with their ground state (36 atoms, 30 k-points, further k-points of its own for the field's response): 2.4 min on 16 vCPUs (AMD EPYC).", "pydefect, finite-size charge corrections, 13 runs: 2 s each on 4 vCPUs, summing to 26 s.", "Its runs, timed or not, include those on the perfect crystal, and any on an element, but not those behind its hull of competing phases."]}}